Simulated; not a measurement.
{"formula": "CuP3O9", "space_group": "Cc", "property": "Bader charges", "method": {"name": "r²SCAN, with Bader's analysis of the density", "program": "our DFT code", "known_error": "In our tests on over 100 crystals, our DFT code's and VASP's mean charges of an element differed by 0.01 e in the median, and by about 0.3 e at most, in perchlorates, where our DFT code's match a calculation with all the electrons."}, "notes": ["Sites are numbered by element in the order of the structure's list, and are given only where an element's atoms differ by 0.05 e or more.", "A Bader charge is not an oxidation state: in a salt it's usually smaller, and in an alloy it also counts how the atoms share the space.", "Our own script averages the atoms' charges, and gives any maximum of the density on a bond between two like atoms of a non-metal or metalloid to those atoms.", "The remaining notes are on the crystal's structure and ground state.", "r²SCAN can choose the wrong magnetic order, or give one to a crystal that really has none."], "caution": "The crystal's structure or ground state is in some doubt; see the notes after the results.", "values": {"mean_charges_e": {"Cu": 1.67, "P": 3.9, "O": -1.49}, "charges_of_unlike_sites_e": {"O1": -1.42, "O2": -1.42, "O3": -1.43, "O4": -1.6, "O5": -1.61, "O6": -1.6, "O7": -1.44, "O8": -1.42, "O9": -1.43}, "mean_basin_volumes_Å3": {"Cu": 7.4, "P": 2.8, "O": 15.1}}, "structure": {"cell": {"a": 12.91, "b": 6.388, "c": 9.269, "beta": 126.81}, "sites": [["Cu", "4a", 0, 0.2398, 0], ["P", "4a", 0.1345, 0.1022, 0.8203], ["P", "4a", 0.2435, 0.4534, 0.7368], ["P", "4a", 0.3646, 0.086, 0.6791], ["O", "4a", 0.0211, 0.1115, 0.8257], ["O", "4a", 0.1211, 0.038, 0.1813], ["O", "4a", 0.1546, 0.4017, 0.0852], ["O", "4a", 0.1629, 0.3303, 0.7866], ["O", "4a", 0.2659, 0.0539, 0.01], ["O", "4a", 0.2802, 0.2855, 0.6477], ["O", "4a", 0.3584, 0.4602, 0.4103], ["O", "4a", 0.3975, 0.0235, 0.3444], ["O", "4a", 0.4754, 0.1461, 0.6769]], "relaxed_in": "r²SCAN", "starting_structure": "a calculated one from the Alexandria database"}, "ground_state": {"method": "r²SCAN", "program": "our DFT code", "energy_above_hull_meV_per_atom": 20, "magnetic_order": "ferromagnetic", "kind_of_order_is_decided_in_this_method": false}, "notes_on_the_results": {"notes": ["The remaining notes are on the crystal's structure and ground state.", "The magnetic order is undecided, since the lowest states are too close to rank with confidence.", "The gap depends on the order: in r²SCAN and on the same k-points, another state, with opposed spins and no net moment, has a gap that is 0.15 eV wider.", "Without a U, the gap in r²SCAN of a compound with moments on an open d shell can be several times too narrow."]}, "run_times": {"this_property": ["Our DFT code, r²SCAN single point with Bader charges (26 atoms, 144 k-points, spin-polarised): 68 s on 16 vCPUs (AMD EPYC)."]}}